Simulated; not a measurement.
{"formula": "Cs2Pb2Cl5F", "space_group": "Amm2", "property": "spin–orbit splittings at the band edges", "method": {"name": "r²SCAN with spin–orbit coupling", "program": "dft", "known_error": "In our tests on 11 semiconductors with no atom heavier than tellurium, r²SCAN's split-off energies were typically 5% under the measured ones (in Carrier and Wei, arXiv:cond-mat/0403409), while its gaps are usually too narrow, and its spin splittings have had only one test against measurement (Sakano et al., arXiv:1205.3005)."}, "notes": ["The bands, and so the gap, were made self-consistent with spin–orbit coupling, with no atom moved.", "The ground state's gap with the coupling is from another run, whose band edges were sought in another way.", "Coordinates of k are in the reciprocal axes of the conventional cell.", "The remaining notes are on the crystal's structure and ground state.", "Without spin–orbit coupling, the gap in r²SCAN+rVV10 of a halide of Tl or Pb is typically about 10% too narrow.", "With spin–orbit coupling a gap in r²SCAN+rVV10 is usually too narrow, so it needn't be nearer the real one than the gap without."], "caution": "The crystal's structure or ground state is in some doubt; see the notes after the results.", "values": {"r²SCAN_gap_without_the_coupling_eV": 2.77, "r²SCAN_gap_with_the_coupling_eV": 1.78, "valence_top_at": "near k = (0.49, 0, 0)", "conduction_bottom_at": "near k = (0.5, 0.06, 0)", "valence_spin_splitting_meV": 9, "valence_spin_splitting_coefficient_α_eV_Å": 0.39, "conduction_spin_splitting_meV": 37, "conduction_spin_splitting_coefficient_α_eV_Å": 0.49}, "structure": {"cell": {"a": 5.68, "b": 10.015, "c": 11.196}, "sites": [["Cs", "2a", 0, 0, 0], ["Cs", "2a", 0, 0, 0.4422], ["Pb", "4e", 0.5, 0.2154, 0.6921], ["Cl", "2b", 0.5, 0, 0.2362], ["Cl", "4d", 0, 0.216, 0.7072], ["Cl", "4e", 0.5, 0.2024, 0.9538], ["F", "2b", 0.5, 0, 0.6076]], "relaxed_in": "r²SCAN+rVV10", "starting_structure": "a calculated one, made by putting other elements into a structure from the Materials Project or the Crystallography Open Database and relaxing it with the learned potential PET-OMat"}, "ground_state": {"method": "r²SCAN+rVV10", "program": "dft", "energy_above_hull_meV_per_atom": 35, "magnetic_order": "none"}, "notes_on_the_results": {"notes": ["Without the coupling, neither edge is a threefold level that lies clear of the other bands, so no split-off energy is given.", "Spins at the valence edge: the band's two branches lie 9.0 meV apart. The edge lies 0.012 Å⁻¹ from the zone-boundary point k = (0.5, 0, 0), where time reversal makes them meet, and 1.9 meV higher than the band there. Near that point they part by 2αk, with a linear coefficient α of 0.39 eV Å along [1 0 0], 0.23 along [0 1 0], and next to nothing at right angles to both. The spins circle round the point at right angles to k, in Rashba's pattern. Their component along any one axis makes up at most 75% of their squared length, with each direction of k weighted by its splitting squared. Rashba's pattern makes up 93% of the spins' squared length, with the same weights.", "Spins at the conduction edge: the band's two branches lie 37 meV apart. The edge lies 0.039 Å⁻¹ from the zone-boundary point k = (0.5, 0, 0), where time reversal makes them meet, and 9.0 meV lower than the band there. Near that point they part by 2αk, with a linear coefficient α of 0.49 eV Å along [0 1 0], 0.13 along [1 0 0], and next to nothing at right angles to both. The spins mix Rashba's pattern with Dresselhaus's. Their component along any one axis makes up at most 87% of their squared length, with each direction of k weighted by its splitting squared. Rashba's pattern makes up 16% of the spins' squared length, with the same weights.", "The remaining notes are on the crystal's structure and ground state.", "The crystal's relaxation moved far from the starting structure."]}, "run_times": {"this_property": ["r²SCAN single point, 2 runs (10 atoms): 10 s (32 k-points) and 19 s (120 k-points) on 4 vCPUs (Intel Xeon).", "r²SCAN single point with band energies, 2 runs (10 atoms, 32 k-points): 13 s (bands at 53 k-points) and 21 s (bands at 30 k-points) on 4 vCPUs.", "r²SCAN+SOC single point with band energies (10 atoms, 32 k-points, with a search for the band edges over many further k-points): 44 s on 16 vCPUs (Intel Xeon).", "Together these used 16 vCPU-minutes."]}}